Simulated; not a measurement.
{"reaction": "CoCp(CO)(NMe3) → CoCp(CO) + NMe3", "what": "Loss of NMe3 from carbonyl(cyclopentadienyl)(trimethylamine)cobalt as a neutral molecule, in the gas", "ligands": {"Cp": "cyclopentadienyl", "CO": "carbonyl", "NMe3": "trimethylamine"}, "about": "Each species is calculated as one uncharged molecule in vacuum, in its lowest form found, whatever its form in a real solid, liquid or vapour. Molecules are chosen to fill series, and some have never been made.", "series": ["Loss of NMe3 from MCp(CO)(NMe3) as a neutral molecule, in the gas", "Loss of L from CoCp(CO)L as a neutral molecule, in the gas"], "method": {"program": "The DFT code, in Gaussian basis sets, with all electrons and scalar relativity (X2C).", "structures": "Shapes, conformers and spins were searched with the learned potential OrbMol-v2. The lowest few of each spin were then relaxed in PBE0-D3(BJ), which also gave the harmonic vibrations. That used x2c-TZVPPall on C and H, and the energies' basis on other atoms.", "energies": "Single points on those structures, each with a search for lower electronic states, in x2c-TZVPPall (quadruple zeta from K on) with added diffuse functions, and with no counterpoise correction. Open shells are unrestricted, and so is a singlet where that lowers it. Each species has the spin that is lowest in ωB97M-V, which is the main method. ωB97M(2) is a double hybrid. Its second-order term can fail badly for a partly filled d shell, above all in the first row.", "CCSD(T)": "On restricted Hartree–Fock orbitals, in x2c-TZVPPall, plus MP2's change on going to x2c-QZVPPall with added diffuse functions. Hf to Hg instead have cc-pwCVTZ-PP and cc-pwCVQZ-PP, with core potentials. The valence is correlated, with any shells just under it, and the rest is frozen. It isn't extrapolated to a complete basis.", "thermal_terms": "An ideal gas at 1 bar, of rigid rotors with PBE0-D3(BJ)'s unscaled harmonic vibrations. The entropy of modes under about 100 cm⁻¹ is damped by Grimme's formula. Only one conformer counts, so entropies and free energies of floppy molecules are rough. All the methods share these terms, and the spin–orbit shift.", "charges_and_bond_orders": "Intrinsic charges and spin populations come from the DFT code's own form of intrinsic atomic orbitals, and bond orders are Wiberg–Mayer indices in similar orbitals.", "spin_orbit_coupling": "Only degenerate radicals' first-order lowering is counted, from their PBE0 orbitals, or for a free atom from the DFT code's built-in PBE atom."}, "check_against_measurements": "On 25 measured binding enthalpies of neutral ligands (mostly CO on transition metals, and amines and ethers on group 13), ωB97M-V is off by a mean of 13 kJ/mol (12%), and misses the marks that were set beforehand. Its changes between like molecules are 52% off, and 23 of the 27 clear ones have the right sign. The other methods' mean errors are PBE0-D3(BJ) 14% (a miss), r²SCAN-D4 17% (a miss), ωB97M(2) 27% (a miss), CCSD(T) 9.9% on 18. CCSD(T)'s leaves out 2 cases with a free Cu atom or opposed spins, withheld by a rule made after this check showed that such values can be far off.", "check_of_the_search": "Of 139 random reactions that were searched again, with 2.5 times the effort and other random starts, 0 of 263 species and 2 of 32 saddles came out over 4 kJ/mol lower. The largest fall in a barrier was 41 kJ/mol (13%). The reaction enthalpies moved by a mean of 0.1 kJ/mol (0.04%). That leaves out 1 whose repeat hadn't ended.", "doubts": ["Some of these results are doubtful; see the notes after them."], "products_less_reactants": {"enthalpy_at_298_K_kJ_per_mol": {"ωB97M-V": 62.4, "PBE0-D3(BJ)": 56.1, "r²SCAN-D4": 59.4, "ωB97M(2)": 63.8, "CCSD(T)": 71.2}, "agreement": "The 5 values agree on its sign. They span 15 kJ/mol, or 24% of ωB97M-V's.", "its_parts_kJ_per_mol": {"ωB97M-V electronic energy": 68.6, "spin–orbit shift": 0.0, "PBE0-D3(BJ) zero-point energy": -4.5, "heating to 298 K": -1.7}, "PBE0-D3(BJ)_entropy_at_298_K_J_per_mol_K": 151, "ωB97M-V_Gibbs_energy_at_1_bar_kJ_per_mol": {"298 K": 17, "500 K": -15, "700 K": -47}, "D3(BJ)_dispersion's_part_of_PBE0's_value_kJ_per_mol": 22.1}, "the_broken_bond_in_PBE0-D3(BJ)": {"ligand": "NMe3", "distances_Å": {"Co–N": 2.252}, "bond_order": 0.19, "relaxed_force_constant_N_per_m": 49, "ligand's_intrinsic_charge_e": 0.09, "ligand's_Bader_charge_e": 0.07, "electronic_energy_to_part_the_unrelaxed_fragments_kJ_per_mol": 74, "their_relaxation_afterwards_kJ_per_mol": {"the rest": -10, "the ligand": -2}}, "ceilings_on_the_rate": {"method": "A rough ceiling, as no path was searched: the equilibrium constant, times the rate at which the two products would rejoin if every collision of hard spheres 5 Å across did so, and at most kT/h. A barrier to rejoining, a change of spin or the need to line up makes the real rate lower, perhaps by powers of ten. It's the forward rate alone, in the high-pressure limit, so a small molecule at a reactor's pressure can be far slower, and a surface far faster. The rates aren't checked against measurements, and an error of 10 kJ/mol changes one 8-fold at 300 °C. The methods share their entropies, whose error can be tenfold too, and isn't in the spread.", "200 °C": {"log10_of_the_rate_per_s": {"ωB97M-V": 11.0, "PBE0-D3(BJ)": 11.7, "r²SCAN-D4": 11.3, "ωB97M(2)": 10.8, "CCSD(T)": 10.0}, "spread_across_methods_in_powers_of_ten": 1.7, "in_ωB97M-V": {"set_by": "the products' parting", "ΔH_kJ_per_mol": 59, "log10_of_the_prefactor_of_exp(−ΔH/RT)_per_s": 17.5}}, "300 °C": {"log10_of_the_rate_per_s": {"ωB97M-V": 12.2, "PBE0-D3(BJ)": 12.7, "r²SCAN-D4": 12.4, "ωB97M(2)": 12.0, "CCSD(T)": 11.4}, "spread_across_methods_in_powers_of_ten": 1.4, "in_ωB97M-V": {"set_by": "the products' parting", "ΔH_kJ_per_mol": 58, "log10_of_the_prefactor_of_exp(−ΔH/RT)_per_s": 17.4}}, "400 °C": {"log10_of_the_rate_per_s": {"ωB97M-V": 13.0, "PBE0-D3(BJ)": 13.1, "r²SCAN-D4": 13.1, "ωB97M(2)": 12.9, "CCSD(T)": 12.3}, "spread_across_methods_in_powers_of_ten": 0.8, "at the cap that kT/h sets": ["PBE0-D3(BJ)", "r²SCAN-D4"], "in_ωB97M-V": {"set_by": "the products' parting", "ΔH_kJ_per_mol": 56, "log10_of_the_prefactor_of_exp(−ΔH/RT)_per_s": 17.4}}}, "species": [{"species": "CoCp(CO)(NMe3)", "name": "carbonyl(cyclopentadienyl)(trimethylamine)cobalt", "formula": "C9H14CoNO", "spin": "triplet", "⟨S²⟩_in_ωB97M-V": 2.053, "spins_tried": ["singlet", "triplet"], "electronic_energies_of_other_low_spins_over_this_one_kJ_per_mol": {"singlet": {"ωB97M-V": 12.6, "PBE0-D3(BJ)": 17.3, "r²SCAN-D4": -10.8, "ωB97M(2)": -108.5}}, "starts_relaxed": {"by the learned potential": 66, "by DFT, until clearly higher": 5}, "in_PBE0-D3(BJ)": {"bonds_to_the_centre": [{"ligand": "Cp", "count": 1, "binds": "by 5 of its 5 possible donor atoms", "distances_Å": {"Co–C": [2.18, 2.195, 2.211, 2.26, 2.265]}, "sum_of_those_bonds'_orders": 0.75, "ligand's_intrinsic_charge_e": -0.7}, {"ligand": "CO", "count": 1, "distances_Å": {"Co–C": 1.782}, "bond_order": 0.97, "relaxed_force_constant_N_per_m": 267, "ligand's_intrinsic_charge_e": -0.25}, {"ligand": "NMe3", "count": 1, "distances_Å": {"Co–N": 2.252}, "bond_order": 0.19, "relaxed_force_constant_N_per_m": 49, "ligand's_intrinsic_charge_e": 0.09}], "angles_degrees": {"C–Co–Cp": [128], "C–Co–N": [100], "Cp–Co–N": [129]}, "centre's_charge_e": {"intrinsic": 0.85, "Bader": 0.78}, "centre's_intrinsic_spin_population": 1.92, "dipole_moment_D": 4.35, "highest_filled_level_eV": -4.87, "orbital_gap_eV": 4.13, "zero_point_energy_kJ_per_mol": 562.0, "entropy_at_298_K_J_per_mol_K": 502, "strongest_harmonic_infrared_bands_[cm⁻¹,km/mol]": [[794, 84], [1502, 81], [2070, 985], [2989, 68], [2998, 144]], "atoms_Å": "Co 0.000 0.000 0.000; C 0.611 -1.600 1.348; C 0.278 -2.191 0.106; C -1.100 -1.969 -0.133; C -1.623 -1.250 0.967; C -0.566 -0.998 1.871; H 1.574 -1.634 1.833; H 0.947 -2.742 -0.539; H -1.656 -2.304 -0.995; H -2.641 -0.911 1.075; H -0.650 -0.483 2.815; C -1.067 1.210 -0.758; O -1.880 1.885 -1.202; C 3.105 -0.120 -0.317; N 1.979 0.610 -0.885; C 2.159 2.039 -0.658; C 1.891 0.342 -2.316; H 3.167 0.073 0.753; H 4.051 0.184 -0.787; H 2.963 -1.189 -0.468; H 2.190 2.241 0.414; H 3.093 2.400 -1.111; H 1.324 2.589 -1.089; H 2.812 0.646 -2.835; H 1.048 0.886 -2.740; H 1.728 -0.724 -2.477"}}, {"species": "CoCp(CO)", "name": "carbonyl(cyclopentadienyl)cobalt", "formula": "C6H5CoO", "spin": "triplet", "⟨S²⟩_in_ωB97M-V": 2.032, "spins_tried": ["singlet", "triplet"], "electronic_energies_of_other_low_spins_over_this_one_kJ_per_mol": {"broken-symmetry singlet (a mixture of spins, with ⟨S²⟩ = 0.99 in ωB97M-V)": {"ωB97M-V": 54.7, "PBE0-D3(BJ)": 51.3, "r²SCAN-D4": 46.6, "ωB97M(2)": 26.5}}, "starts_relaxed": {"by the learned potential": 46, "by DFT, until clearly higher": 2}, "in_PBE0-D3(BJ)": {"bonds_to_the_centre": [{"ligand": "Cp", "count": 1, "binds": "by 5 of its 5 possible donor atoms", "distances_Å": {"Co–C": [2.099, 2.143, 2.143, 2.21, 2.21]}, "sum_of_those_bonds'_orders": 0.86, "ligand's_intrinsic_charge_e": -0.66}, {"ligand": "CO", "count": 1, "distances_Å": {"Co–C": 1.77}, "bond_order": 0.97, "relaxed_force_constant_N_per_m": 302, "ligand's_intrinsic_charge_e": -0.18}], "angles_degrees": {"C–Co–Cp": [139]}, "centre's_charge_e": {"intrinsic": 0.84, "Bader": 0.7}, "centre's_intrinsic_spin_population": 1.93, "dipole_moment_D": 1.11, "highest_filled_level_eV": -6.14, "orbital_gap_eV": 4.41, "zero_point_energy_kJ_per_mol": 241.5, "entropy_at_298_K_J_per_mol_K": 366, "strongest_harmonic_infrared_bands_[cm⁻¹,km/mol]": [[529, 24], [806, 78], [815, 26], [1028, 41], [2118, 1135]], "atoms_Å": "Co 0.000 0.000 0.000; C -2.056 0.420 0.051; C -1.774 -0.519 1.085; C -1.314 -1.710 0.483; C -1.310 -1.521 -0.924; C -1.768 -0.213 -1.192; H -2.470 1.408 0.183; H -1.896 -0.351 2.144; H -1.008 -2.604 1.003; H -1.001 -2.246 -1.661; H -1.885 0.229 -2.170; C 1.683 -0.542 -0.069; O 2.734 -0.984 -0.126"}}, {"species": "NMe3", "name": "trimethylamine", "formula": "C3H9N", "smiles": "CN(C)C", "spin": "singlet"}], "notes_on_the_results": {"doubts": ["The methods disagree on the spin of CoCp(CO)(NMe3): the singlet is lower in r²SCAN-D4 and ωB97M(2). Every value is for the triplet.", "CCSD(T) is unsure for CoCp(CO), whose T1 diagnostic is 0.040."]}, "run_times": ["search over shapes, conformers and spins, with the learned potential OrbMol-v2, 3 runs (13 to 26 atoms): 18 to 583 s each on 4 vCPUs (AMD EPYC).", "PBE0-D3(BJ) relaxations and vibrations, in the DFT code (26 atoms): 3,764 s on 16 vCPUs (AMD EPYC).", "single points in four functionals, with PBE0's charges and bond orders, in the DFT code, 2 runs (26 atoms): 514 to 664 s each on 16 vCPUs (AMD EPYC).", "PBE0-D3(BJ) relaxations and vibrations, in the DFT code (13 atoms): 352 s on 8 vCPUs (AMD EPYC).", "single points in four functionals, with PBE0's charges and bond orders, in the DFT code, 2 runs (13 atoms): 175 to 320 s each on 8 vCPUs (AMD EPYC).", "PBE0-D3(BJ) relaxations and vibrations, in the DFT code (13 atoms): 19 s on 4 vCPUs (AMD EPYC).", "single points in four functionals, with PBE0's charges and bond orders, in the DFT code (13 atoms): 40 s on 4 vCPUs (AMD EPYC).", "CCSD(T) in a triple-zeta basis, and MP2 in a quadruple-zeta one, in the DFT code (26 atoms): 261 s on one H200.", "CCSD(T) in a triple-zeta basis, and MP2 in a quadruple-zeta one, in the DFT code, in which at least one calculation stopped for want of memory (13 atoms): 316 s on 16 vCPUs (AMD EPYC).", "CCSD(T) in a triple-zeta basis, and MP2 in a quadruple-zeta one, in the DFT code (13 atoms): 749 s on 32 vCPUs (AMD EPYC).", "CCSD(T) in a triple-zeta basis, and MP2 in a quadruple-zeta one, in the DFT code (13 atoms): 22 s on 8 vCPUs (AMD EPYC).", "PBE0-D3(BJ) single points of the two unrelaxed fragments, in the DFT code (13 atoms): 20 s on 8 vCPUs (AMD EPYC)."]}